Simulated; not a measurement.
{"formula": "Zn4Al5", "space_group": "I4/mmm", "property": "plasma frequency and Fermi velocity", "method": {"name": "r²SCAN", "program": "The DFT code and BoltzTraP2 26.3.1", "known_error": "In our tests on 28 metals, its plasma frequencies missed the measured ones by 13% in the median and were mostly too high, most of all in the magnets Fe and FeSn, at 1.7 and 2.6 times the measured."}, "notes": ["BoltzTraP2 interpolated the bands from 2418 irreducible k-points. The sums over the Fermi surface are at 300 K, without spin–orbit coupling. The plasma frequency is Drude's, unscreened. All electrons are taken to have one mean free path λ, which isn't calculated. Correlations that make electrons heavier are left out."], "structure": {"cell": {"a": 8.348, "c": 3.974}, "sites": [["Zn", "8i", 0.3365, 0, 0], ["Al", "2a", 0, 0, 0], ["Al", "8h", 0.3318, 0.3318, 0]], "relaxed_in": "r²SCAN", "starting_structure": "a calculated one from the Alexandria database"}, "values": {"plasma_frequency_eV": 10.93, "rms_fermi_velocity_1e5_m_per_s": 14.8, "resistivity_times_mean_free_path_1e-16_ohm_m2": 6.43, "lowest_plasma_frequency_eV": 10.75, "highest_plasma_frequency_eV": 11.29, "resistivity_times_mean_free_path_along_best_axis_1e-16_ohm_m2": 6.01, "resistivity_times_mean_free_path_along_worst_axis_1e-16_ohm_m2": 6.66}, "ground_state": {"method": "r²SCAN", "program": "dft", "energy_above_hull_meV_per_atom": 39, "magnetic_order": "none"}, "notes_on_the_results": {"notes": ["The plasma frequency is 10.75 eV in the ab plane and 11.29 along c, with a root mean square of 10.93. On their own k-mesh, these sums have 0.32 states per eV and atom at the Fermi level.", "The resistivity times λ is 6.66 × 10⁻¹⁶ Ω m² in the ab plane and 6.01 along c, with a harmonic mean of 6.43."]}, "run_times": {"this_property": ["r²SCAN single point with band energies (9 atoms, 320 k-points, bands at 78 k-points): 9 s on 4 vCPUs (AMD EPYC).", "r²SCAN single point with band energies, 9 runs (9 atoms, 320 k-points): from 6 s (bands at 159 k-points) to 12 s (bands at 1,209 k-points) on 16 vCPUs (AMD EPYC), summing to 88 s.", "BoltzTraP2, band interpolation and Boltzmann transport, 5 runs (9 atoms, 6 bands): from 13 s (159 irreducible k-points) to 72 s (2,418 irreducible k-points) on 4 vCPUs (AMD EPYC), summing to 2.5 min.", "Together these used 34 vCPU-minutes."]}}